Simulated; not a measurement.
{"formula": "CrAu4", "space_group": "I4/m", "property": "lattice thermal conductivity", "of": {"temperature_K": 600}, "method": {"name": "the phonons' Boltzmann equation with three-phonon, four-phonon and isotope scattering but none by electrons or spins, and wave-like tunnelling between branches, on forces from r²SCAN", "program": "The DFT code, phono3py 4.13 and FourPhonon 1.3, with our own scripts for the force constants", "known_error": "In our tests near 300 K, some in PBEsol, crystals that were too anharmonic for this method or had imaginary modes came out at 0.3 to 4 times the measured value."}, "notes": ["The supercells' electrons are smeared by 0.2 eV, which weakens any anomaly that comes from the Fermi surface.", "Wavevectors q are in the reciprocal axes of the conventional cell.", "The values leave out spin–orbit coupling.", "The remaining notes are on the crystal's structure and ground state.", "r²SCAN can give a metal moments that are too large, or that the real one lacks, and can choose the wrong order."], "caution": "Some of these results are doubtful; see the notes after them.", "values": {"conductivity_W_per_m_K": null}, "structure": {"cell": {"a": 6.432, "c": 4.124}, "sites": [["Cr", "2a", 0, 0, 0], ["Au", "8h", 0.203, 0.397, 0]], "relaxed_in": "r²SCAN", "starting_structure": "a calculated one from the Materials Project"}, "ground_state": {"method": "r²SCAN", "program": "dft", "energy_above_hull_meV_per_atom": 0, "magnetic_order": "antiferromagnetic"}, "notes_on_the_results": {"notes": ["The conductivity isn't settled at 600 K, since in displacements as large as thermal motion's the cubic forces are 31.2% of the harmonic ones, and we trust this perturbation theory only up to 30%. The fitted force constants give no imaginary phonon.", "Its phonons' widths are on average 8.6% of their frequencies, where we trust this perturbation theory only up to 8%. The solution itself came to 0.87 W/(m K), as a mean over directions. That and the figures below may be far off, and count as no values. In our tests, crystals that were too anharmonic mostly came out at 0.4 to 0.9 times their measured conductivities, but CuI at 4 times. The force constants were fitted to the forces in 82 randomly displaced supercells, without the long-range forces of Born charges, which need a gap.", "By direction, the solution came to 0.90 W/(m K) in the plane of a and b, and 0.82 along c.", "The forces are those of its antiferromagnetic order at 0 K. Heat that the spins carry is left out, and so is their scattering of phonons. In r²SCAN the crystal has no gap, or one of under 0.1 eV. Heat that electrons carry, which is most of a good metal's, is left out, and so is their scattering of phonons. In our test, InAs, InSb and black phosphorus, whose calculated gaps are under 0.1 eV, came within 13% of their measured conductivities. Cu, TiC and θ-TaN came within 15% of the lattice's part in published calculations that have that scattering, but W was 4 times as high. Al was about 2 to 3.5 times as high as published even without it.", "The heat capacity is 2.41 MJ/(m³ K). In displacements as large as classical thermal motion's, the cubic forces are 31% of the harmonic ones. The strongest bonds set that figure, which says little of a loosely held atom. Over all the modes, most of which carry little heat, the phonons' widths are on average 8.6% of their frequencies. Four-phonon collisions make 21% of the scattering of those that carry the heat.", "Half of the heat is carried by phonons below 40 cm⁻¹, and nine tenths below 85, in a spectrum that reaches 182 and whose widest gap runs from 144 to 167. Half is carried by free paths of over 5.0 nm, in modes that hold 1.3% of the heat capacity. Half is carried by phonons that are faster than 1.5 km/s, and half by those that live longer than 2.8 ps. These medians follow whichever modes still carry the heat, so more scattering can raise them.", "By frequency, in steps of 10 cm⁻¹ from zero, the shares of the heat are 4, 19, 15, 14, 14, 11, 5, 6, 5 and 4%, with 4% above 100. By branch, counted from the lowest at each wavevector, the first 6 carry 26, 20, 33, 4, 2 and 5%, and the other 9 together 11%.", "These are the 8 modes with the largest shares of the heat on this mesh of 2,430 wavevectors, each with its number of equivalent wavevectors, its frequency, speed and lifetime, and their joint share: branch 3 at q = (1/9, 0, 0), ×4, 19 cm⁻¹, 3.4 km/s, 24 ps, 5.8%; branch 3 at q = (0, 0, 1/15), ×2, 17 cm⁻¹, 3.2 km/s, 39 ps, 3.9%; branch 3 at q = (1/9, 0, 1/15), ×8, 27 cm⁻¹, 3.3 km/s, 9.8 ps, 3.8%; branch 1 at q = (1/9, 0, 0), ×4, 9 cm⁻¹, 2.1 km/s, 24 ps, 2.2%; branch 3 at q = (1/9, 1/9, 0), ×4, 28 cm⁻¹, 3.4 km/s, 10 ps, 2.1%; branch 3 at q = (1/9, 1/9, 1/15), ×8, 33 cm⁻¹, 3.3 km/s, 5.9 ps, 2.0%; branch 2 at q = (1/9, 0, 1/15), ×8, 13 cm⁻¹, 1.7 km/s, 14 ps, 1.5%; branch 1 at q = (1/9, 0, 1/15), ×8, 10 cm⁻¹, 1.3 km/s, 22 ps, 1.3%. The modes nearest Γ also stand for the longer waves that the mesh misses, so their shares, and those of the lowest frequencies, depend on the mesh. The four-phonon rates are sampled at random, so the lifetime and share of a mode that is scattered mostly that way can be far off.", "It would be 25% higher without four-phonon scattering, the same with one isotope of each element, and 1% higher by relaxation times. Tunnelling between modes gives 18% of it, or 0.16 W/(m K), which is left out of the shares of the heat above. Tunnelling isn't calculated again for any figure in grains, with one isotope or without four-phonon scattering. Our own correction for the longest sound waves, which phono3py's mesh samples poorly, gives 9% of the conductivity. In grains of 100 nm, whose walls scatter every phonon, it is 0.77 W/(m K), or 89% as much.", "At 600 K its phonons are strongly damped. Heat then also shifts their frequencies, which is left out, and can change the value by a third or more.", "A separate calculation of its harmonic spectrum, by frozen waves, found no imaginary mode at its own wavevectors."]}, "run_times": {"this_property": ["Drawing of randomly displaced supercells: 1 s on 4 vCPUs (Intel Xeon).", "r²SCAN single point, 86 runs (spin-polarised): from 1.9 min (30 atoms, 48 k-points) to 24 min (50 atoms, 4×4×4 k-mesh) on 16 vCPUs, summing to 9.8 h.", "phono3py and FourPhonon, phonon Boltzmann transport with three-phonon scattering and randomly sampled four-phonon processes, after a fit of force constants to given forces (5 atoms, 2,430 three-phonon q-points): 3.4 min on 16 vCPUs (Intel Xeon).", "Together these used 158 vCPU-hours."]}}